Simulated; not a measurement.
{"material": "amorphous As₂₁S₇₉", "nominal_atomic_percent": {"As": 21.0, "S": 79.0}, "how_its_cells_were_made": "A learned potential (a NEP) cooled 6 melts of about 100 atoms (starting temperature 1200 K) at 0.7 K/ps, under 0.3 GPa, and another, PET-MAD, annealed them. VASP, in r²SCAN+rVV10 without spin, then relaxed each glass's atoms and volume at 0 K. The melts were cooled under a load, which was chosen to bring six trial glasses near their measured densities. So fast a quench leaves more disorder than a real glass has, and the composition may really crystallise or unmix.", "cell": "Number 4 of 6. One cell's values scatter about the glass's.", "atoms_in_the_cell": {"As": 20, "S": 77}, "structure": {"method": "A learned potential's quench, last relaxed in r²SCAN+rVV10 by our DFT code.", "cubic_cell_side_angstrom": 13.874, "positions_angstrom": {"As": [[0.18, 5.25, 5.67], [7.2, 12.47, 3.44], [7.31, 5.69, 6.43], [3.73, 1.92, 0.93], [6.0, 11.45, 6.53], [11.11, 9.7, 11.48], [8.08, 3.07, 2.3], [10.34, 10.09, 5.88], [9.55, 3.81, 5.21], [13.77, 6.0, 11.09], [10.67, 0.71, 2.38], [5.17, 7.45, 1.2], [8.67, 0.88, 13.34], [4.66, 9.29, 10.2], [5.61, 6.31, 11.69], [9.51, 13.5, 10.04], [12.77, 8.47, 4.61], [4.22, 11.31, 2.1], [9.63, 9.84, 0.83], [0.07, 4.58, 0.11]], "S": [[4.9, 12.81, 3.62], [4.69, 2.72, 2.91], [3.32, 3.8, 13.64], [3.95, 5.04, 6.38], [12.43, 4.8, 4.15], [10.49, 11.98, 8.71], [12.04, 6.97, 9.92], [6.2, 7.97, 13.12], [7.4, 10.15, 1.24], [11.15, 12.77, 3.73], [12.93, 7.8, 13.77], [2.15, 4.08, 9.1], [10.22, 8.94, 7.91], [12.68, 3.08, 1.31], [7.62, 12.77, 5.63], [11.6, 7.35, 1.44], [9.7, 7.54, 0.71], [1.52, 3.3, 12.79], [9.2, 10.32, 12.52], [9.9, 13.28, 0.65], [5.11, 0.75, 10.33], [13.82, 0.17, 5.41], [11.87, 1.03, 5.93], [1.45, 13.46, 2.26], [7.6, 5.24, 11.85], [2.98, 12.11, 10.89], [9.31, 2.86, 0.38], [3.66, 9.78, 8.17], [11.46, 0.75, 10.63], [0.28, 4.97, 9.07], [7.25, 3.5, 9.04], [10.65, 7.49, 11.33], [9.09, 0.91, 8.18], [9.4, 4.72, 3.09], [5.98, 5.32, 1.3], [2.85, 10.1, 3.47], [1.32, 8.99, 10.02], [3.82, 13.6, 11.89], [1.68, 5.97, 4.11], [9.58, 5.73, 6.4], [13.48, 13.09, 1.4], [13.54, 12.04, 10.31], [6.06, 7.52, 9.81], [7.27, 3.6, 5.54], [3.62, 5.33, 8.4], [3.01, 6.97, 0.54], [13.37, 3.15, 3.21], [6.34, 12.07, 8.69], [7.03, 9.45, 6.84], [5.66, 8.29, 5.74], [6.98, 3.45, 11.08], [1.44, 9.49, 2.08], [12.37, 11.71, 2.41], [13.07, 7.12, 6.44], [12.49, 4.51, 12.26], [12.66, 9.74, 13.26], [12.42, 2.47, 7.23], [9.2, 2.88, 8.71], [0.01, 1.43, 8.27], [7.3, 10.19, 3.29], [4.65, 4.73, 2.86], [9.12, 10.37, 8.86], [1.95, 8.62, 8.11], [2.72, 12.53, 0.92], [3.1, 6.68, 5.4], [1.17, 1.32, 6.53], [12.61, 10.34, 5.88], [2.87, 8.07, 11.01], [6.75, 0.36, 0.57], [2.42, 8.94, 0.38], [4.86, 13.63, 8.67], [1.43, 12.86, 9.68], [8.84, 1.27, 3.58], [5.6, 1.82, 13.51], [6.85, 7.08, 4.62], [10.51, 8.46, 4.34], [12.53, 13.23, 11.67]]}}, "density": {"method": "The volume that VASP's r²SCAN+rVV10 gave after the learned potential's quench.", "known_error": "It was about 4% under the measured density in 32 chalcogenide glasses and films.", "g_per_cm3": 2.47}, "thermal_conductivity": {"method": "Calculated by the harmonic theory of Allen and Feldman, in r²SCAN+rVV10 without spin, by our plane-wave PAW DFT code. That relaxed the cell's atoms again at its volume, to 0.003 eV/Å, and found its force constants by perturbation theory, at 300 eV and Γ. They were interpolated to 4×4×4 wavevectors, with the long-ranged forces of the Born charges. A mode's diffusivity sums its couplings to the others by the heat flux, and we gave that sum's delta function a Gaussian's standard deviation of 0.61 meV, which is four spacings of the lower half of the modes. The modes have Bose–Einstein statistics, and the structure is frozen at every temperature. Anharmonicity, the long free paths of sound waves, any electrons' heat and a film's interfaces are left out.", "known_error": "It usually reads low, and it failed its check on changes. For about 35 chalcogenide glasses and films at room temperature, it gave a median of about 0.75 of the measured value, and 0.6 to 1.15 for eight in ten. Most bulk selenides read about 0.7, as did Ge₂Sb₂Te₅, the best-measured film, while one laboratory's films and two Te-rich glasses mostly read high. It followed the changes among bulk Ge–Ga–Se glasses, but among like tellurides it did worse than assuming none. Other temperatures are unchecked, and many such glasses soften or crystallise below 600 K.", "at_300_k_w_per_m_k": 0.167, "along_x_y_and_z_at_300_k_w_per_m_k": [0.185, 0.159, 0.156], "by_temperature_w_per_m_k": {"100 K": 0.145, "150 K": 0.157, "200 K": 0.162, "250 K": 0.165, "300 K": 0.167, "400 K": 0.168, "500 K": 0.169, "600 K": 0.17}}, "dielectric_response": {"method": "Perturbation theory in r²SCAN+rVV10 by our DFT code, on one shifted k-point, with the ions' part from the harmonic modes at Γ. One soft mode can dominate that part in a cell.", "known_error": "These weren't checked against measurements, and defect levels in a quenched cell's gap can inflate them. In 99 chalcogenide cells the electronic constant was a median 6% above that of a method in VASP, and the static one 9%.", "electronic_dielectric_constant": 5.13, "static_dielectric_constant": 6.21, "mean_born_charges_e": {"As": 1.78, "S": -0.46}}, "run_times": ["r²SCAN+rVV10 relaxation, perturbation theory with a field and Allen–Feldman sums in our DFT code (97 atoms): 609 s on 16 vCPUs (AMD EPYC)."]}